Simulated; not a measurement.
{"formula": "LiAc2HS3", "space_group": "Immm", "property": "effective masses", "method": {"name": "r²SCAN without spin–orbit coupling or phonons, as the bare bands' conductivity masses, averaged over each edge's carriers at 300 K", "program": "The DFT code and BoltzTraP2 26.3.1", "known_error": "In our tests against HSE06 with spin–orbit coupling, r²SCAN's mean masses were 8% off for the electrons of 12 semiconductors and 13% off for the holes of nine, which were mostly too light."}, "notes": ["A carrier's mass is the harmonic mean over directions.", "The distance to the next band is the least at one k-point, among the states within 0.1 eV of the edge.", "Values are capped at 50 mₑ. A heavier mass is only rough, and the interpolation's noise can make it far too light.", "Coordinates of k are in the reciprocal axes of the conventional cell.", "The remaining notes are on the crystal's structure and ground state.", "The gap in r²SCAN is typically 20 to 30% too narrow, by our tests."], "structure": {"cell": {"a": 4.222, "b": 4.504, "c": 15.808}, "sites": [["Li", "2a", 0, 0, 0], ["Ac", "4i", 0, 0, 0.3668], ["H", "2b", 0, 0.5, 0.5], ["S", "2d", 0.5, 0, 0.5], ["S", "4i", 0, 0, 0.175]], "relaxed_in": "r²SCAN", "starting_structure": "a calculated one, made by putting other elements into a structure from the Materials Project or the Crystallography Open Database and relaxing it with the learned potential PET-OMat"}, "values": {"electron_mass_mₑ": 0.51, "electron_masses_by_direction_mₑ": {"along a": 0.39, "along b": 0.4, "along c": 1.3}, "electron_density_of_states_mass_mₑ": 0.82, "effective_density_of_conduction_states_at_300_K_per_cm3": 1.8e+19, "conduction_bottom_at": "near k = (0, 0, 0.67)", "distance_to_the_next_conduction_band_eV": 0.8, "hole_mass_mₑ": 0.63, "hole_masses_by_direction_mₑ": {"along b": 0.38, "along a": 0.47, "along c": "over 50"}, "hole_density_of_states_mass_mₑ": 1.7, "effective_density_of_valence_states_at_300_K_per_cm3": 5.5e+19, "valence_top_at": "zone-boundary point k = (0, 0.5, 0.5)", "distance_to_the_next_valence_band_eV": 1.26}, "ground_state": {"method": "r²SCAN", "program": "dft", "energy_above_hull_meV_per_atom": 50, "magnetic_order": "none"}, "notes_on_the_results": {"notes": ["Holes, whose edge lies at the zone-boundary point k = (0, 0.5, 0.5): 0.38 mₑ along b, 0.47 along a and 710 along c, with a harmonic mean of 0.63. Their density-of-states mass, with all bands and valleys, is 1.68 mₑ. At the edge's own wavevector, the next band lies 1.41 eV lower. Among the states within 0.1 eV of the edge, that vertical distance falls to about 1.26 eV."]}, "run_times": {"this_property": ["r²SCAN single point with band energies, 3 runs (7 atoms, 64 k-points): from 3 s (bands at 1 k-point) to 11 s (bands at 189 k-points) on 4 vCPUs (AMD EPYC), summing to 21 s.", "r²SCAN single point with band energies, 4 runs (7 atoms, 64 k-points): from 7 s (bands at 251 k-points) to 10 s (bands at 320 k-points) on 16 vCPUs (AMD EPYC), summing to 34 s.", "BoltzTraP2, band interpolation and Boltzmann transport (7 atoms, 2 bands, 714 irreducible k-points): 21 s on 4 vCPUs (Intel Xeon).", "Together these used 12 vCPU-minutes."]}}